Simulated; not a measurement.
{"step": "Si–H → bare Si + H in a nearby bond, in a cell of charge +1", "site": "a dangling bond on Si, backed by three Si (a centre of the Pb family)", "place": "0.7 Å into the Si₀.₇₅Ge₀.₂₅ from interface 2, strained Si₀.₇₅Ge₀.₂₅(110) under SiO₂", "stack": "SiO₂ on strained Si₀.₇₅Ge₀.₂₅(110)", "series": ["H that leaves one passivated site, to end in a nearby bond (at H124, a dangling bond on Si, backed by three Si (a centre of the Pb family)) in a stack of SiO₂ on strained Si₀.₇₅Ge₀.₂₅(110), by the charge", "the step X–H → bare X + H in a nearby bond, in a cell of charge +1 (X is the site's own atom), at the dangling bonds in a stack of SiO₂ on strained Si₀.₇₅Ge₀.₂₅(110)"], "model": "The clean cell has 231 atoms and is 10.9 × 11.5 Å in the plane. It repeats 19 Å of Si₀.₇₅Ge₀.₂₅ and 12 Å of amorphous SiO₂, with no vacuum. In the plane the Si₀.₇₅Ge₀.₂₅ has r²SCAN's lattice constant of Si (a = 5.444 Å). The alloy has its share of Ge in each plane, at random, but its atoms that bond to the film's anions are all Si, and so are those that bear H. Its band edges are those of a 16-atom cell, which in r²SCAN lay within 0.06 eV (about 10% of the gap) of the mean of six random 64-atom ones. The film is one small, fully bonded network of about 2.3 g/cm³, which stands in for the glass. The channel's atoms with one, two and three bonds to O number 10, 1 and 0 at interface 1, and 10, 0 and 0 at interface 2. The cell has the bonds of a model of SiO₂ on Si(110). That is one of 48 networks that were annealed by switching bonds under a model of springs, with six H atoms on chosen sorts of site. The learned potential PET-MAD relaxed the lowest, and r²SCAN chose among eight for a low energy, a clean gap, a small field in the channel and a usual density. The cell was aged until 47 anneals and pushes with PET-MAD proposed nothing that r²SCAN put 0.01 eV lower. r²SCAN then relaxed its atoms and its period. A real interface has many local structures, and this is only one.", "method": "Plane-wave PAW DFT in our DFT code, with waves that fade out about a cutoff of 510 eV and end at 561, the one k-point (¼, ¼, ¼) and 0.01 eV of Gaussian smearing. A model of springs sketched routes for this step, with its possible partners and the sides from which they meet. A learned potential followed those, and proposed 4 routes. The meta-GGA r²SCAN took a single point at each one's top, and relaxed the ends of each, with all atoms free in a fixed lattice. It ran a climbing-image nudged elastic band of five inner images on 3 of them, and the one with about the lowest top is given, with a preference for the named bonds and for low ends. The screened hybrid HSE06 then relaxed that route's ends and band again. The values in the double range-separated hybrid HISS are single points on HSE06's structures. A charge's periodic images are removed by this study's own solution of Komsa and Pasquarello's model for layered dielectrics. A band edge is the bulk's in the same functional, lined up by the potential in its layer. Every functional's start, top and end were solved with a search for lower electronic states. This is one step at one site of one model, and another mechanism can be lower. The energies have no vibrations, tunnelling or temperature.", "known_errors": "Against 10 measured activation energies of H₂'s reaction with dangling bonds and of the H's loss, with zero-point terms, HSE06 was 0.35 eV off on average (16% of their size). That missed our marks, but beat predicting no change between like cases. The others' mean misses were: HISS 0.36 eV (17%), r²SCAN 0.39 eV (18%). At the Si and Ge of a channel, its barriers counted from H₂ in the gas were on average 0.33 eV too low (21%), and its energies to free an H atom 0.48 eV too high (18%). Some of the measured barriers count from H₂ dissolved in the oxide, which could move that first error by 0.1 eV (6%) either way. Those are all in Si, SiGe, SiC or SiO₂, and no other material's, passivant's or step's energy was checked. In 162 cases drawn at random, a wider search from another seed found a top over 0.1 eV lower in r²SCAN for 11, by up to 1.05 eV (65% of its barrier). In 124 cases, VASP's r²SCAN barrier on the same structures differed by 0.01 eV on average (0.9%).", "notes": ["In HSE06 an atom over 5 Å away moves by over 0.4 Å between the ends, so the energies may include a change in the stack itself.", "In r²SCAN the program warned that an end may lie above its minimum, which would make the barrier from it too low.", "In HSE06, HISS and r²SCAN the start has a hole in the stack's own bands, or on atoms further from the site. Its energy then may depend on this thin cell, so no barrier or reaction energy uses it."], "conventions": "The reaction energy is the end's less the start's. Each is this route's own local minimum, with the reactants or the products side by side, and their lowest form can lie well under it. Atoms keep their numbers in the clean stack, but for added ones and the site's own H, which follow those, and z runs across the layers. Each near atom is given in one periodic image, so a bond may cross the cell's edge. An IAO charge is an atom's charge in our DFT code's intrinsic atomic orbitals. This thin cell's gap is wider than the bulk's, so it can hold a carrier on atoms that it would leave in a thick layer.", "bonds_in_HSE06": {"broken": ["Si7–Si9", "Si8–H232"], "formed": ["Si7–H232", "Si9–H232"]}, "reverse_barrier_eV": {"HSE06": 0.68, "HISS": 0.84, "r²SCAN": 0.62}, "eV over the neutral passivated site alone and a hole at the valence edge of Si₀.₇₅Ge₀.₂₅": {"top": {"HSE06": 2.56, "HISS": 2.63, "r²SCAN": 2.62}, "end": {"HSE06": 1.88, "HISS": 1.79, "r²SCAN": 2.01}}, "paths": {"HSE06": {"distance_along_it_angstrom": [0.0, 0.83, 1.71, 2.53, 3.3, 4.14, 4.88], "uncorrected_energy_eV": [0.0, 0.01, 0.41, 1.48, 2.12, 1.54, 1.44], "lengths_angstrom": {"Si7–Si9": [2.33, 2.33, 2.34, 2.34, 2.49, 2.92, 3.01], "Si7–H232": [4.1, 4.08, 3.35, 2.72, 2.03, 1.6, 1.6], "Si8–H232": [1.48, 1.48, 1.47, 1.53, 1.95, 2.64, 2.99], "Si9–H232": [3.17, 3.16, 2.66, 1.93, 1.58, 1.58, 1.57]}}, "r²SCAN": {"distance_along_it_angstrom": [0.0, 0.88, 2.0, 3.01, 3.68, 4.55, 5.23], "uncorrected_energy_eV": [0.0, 0.05, 1.03, 2.17, 1.71, 1.53, 1.54], "lengths_angstrom": {"Si7–Si9": [2.33, 2.33, 2.36, 2.49, 2.86, 3.04, 3.03], "Si7–H232": [4.11, 3.89, 2.86, 2.01, 1.62, 1.59, 1.59], "Si8–H232": [1.48, 1.48, 1.49, 1.96, 2.54, 3.0, 3.0], "Si9–H232": [3.18, 3.06, 2.24, 1.59, 1.58, 1.57, 1.57]}}}, "hydrogen's_vibrations_in_r²SCAN": {"moving_atoms_with_all_others_held": ["H232"], "harmonic_modes_per_cm": {"start": [610, 655, 2212], "top": ["756i", 739, 1638], "end": [484, 935, 2082]}, "zero_point_energy_to_add_eV": {"barrier": {"H": -0.068, "D": -0.048}, "reverse_barrier": {"H": -0.07, "D": -0.049}, "reaction_energy": {"H": 0.001, "D": 0.001}}}, "rates": {"about": "Estimates as (kT/h) exp(−barrier/kT), with any zero-point term above, and with no entropy or tunnelling. They are for atoms that already lie as at that end, so the supply of a reactant isn't in them. A barrier under 0.15 eV has none, nor has a path with no top between its ends, or an end that is held or that lies over a dip. The isotope ratio is from the harmonic partition functions of the modes above. An error of 0.1 eV is a factor of 18 at 125 °C, and of 6 at 400 °C.", "reverse at 125 °C": {"log10_per_second": {"HSE06": 5.2, "HISS": 3.2, "r²SCAN": 6.0}, "spread_in_decades": 2.8, "rate_over_that_with_D_for_every_moving_H": 2.0}, "reverse at 400 °C": {"log10_per_second": {"HSE06": 8.6, "HISS": 7.4, "r²SCAN": 9.0}, "spread_in_decades": 1.6, "rate_over_that_with_D_for_every_moving_H": 1.7}}, "electrons_in_HSE06": {"gap of Si₀.₇₅Ge₀.₂₅, eV": 0.9, "start": {"iao_charges": {"H232": -0.04, "Si8": 0.01, "Si7": 0.52, "Si9": 0.56}, "hirshfeld_spins": {"Ge41": 0.02, "Ge37": 0.02, "Si42": 0.01, "Si43": 0.01}}, "top": {"iao_charges": {"H232": 0.02, "Si8": -0.04, "Si7": 0.58, "Si9": 0.66}, "hirshfeld_spins": {"Si8": 0.51}, "localised orbitals over the valence edge of Si₀.₇₅Ge₀.₂₅": [{"eV": 0.45, "spin": "down", "filling": 0.0, "largest_shares": {"Si8": 0.27, "Ge17": 0.09, "H232": 0.08, "Si9": 0.08}}]}, "end": {"iao_charges": {"H232": -0.16, "Si8": -0.07, "Si7": 0.77, "Si9": 0.81}, "hirshfeld_spins": {"Si8": 0.54}, "localised orbitals over the valence edge of Si₀.₇₅Ge₀.₂₅": [{"eV": 0.54, "spin": "down", "filling": 0.0, "largest_shares": {"Si8": 0.4, "Si9": 0.06}}]}}, "ends_in_HSE06": {"start": [{"atom": "H232", "bonds_angstrom": {"Si8": 1.479}}, {"atom": "Si8", "bonds_angstrom": {"H232": 1.479, "Si4": 2.342, "Si9": 2.348, "Si19": 2.35}, "bond_angles_degrees": [107.3, 107.5, 107.6, 108.6, 109.9, 115.6]}, {"atom": "Si7", "bonds_angstrom": {"O174": 1.654, "Si9": 2.33, "Si18": 2.345, "Si1": 2.372}, "bond_angles_degrees": [107.4, 108.2, 108.7, 109.6, 111.2, 111.5]}, {"atom": "Si9", "bonds_angstrom": {"O184": 1.648, "Si7": 2.33, "Si8": 2.348, "Ge17": 2.405}, "bond_angles_degrees": [102.0, 106.7, 110.6, 111.1, 111.8, 114.8]}], "end": [{"atom": "H232", "bonds_angstrom": {"Si9": 1.571, "Si7": 1.595}, "bond_angles_degrees": [144.4]}, {"atom": "Si8", "bonds_angstrom": {"Si9": 2.306, "Si4": 2.325, "Si19": 2.33}, "bond_angles_degrees": [105.8, 109.3, 111.3]}, {"atom": "Si7", "bonds_angstrom": {"H232": 1.595, "O174": 1.614, "Si18": 2.336, "Si1": 2.357}, "bond_angles_degrees": [84.1, 105.9, 106.0, 116.5, 117.4, 119.2]}, {"atom": "Si9", "bonds_angstrom": {"H232": 1.571, "O184": 1.624, "Si8": 2.306, "Ge17": 2.386}, "bond_angles_degrees": [92.7, 98.9, 102.3, 115.7, 119.1, 119.4]}]}, "near_atoms_in_HSE06_angstrom": {"start": {"H232": [0.77, 1.88, -0.96], "Si9": [-1.45, -0.12, 0.1], "Si8": [-0.19, 1.86, 0.16], "Si7": [-0.06, -1.99, 0.12], "O174": [0.98, -1.88, -1.16], "O184": [-2.31, -0.35, -1.29], "O200": [2.71, 0.12, -0.95], "Si144": [1.97, -0.88, -1.97], "Si19": [1.07, 1.88, 2.15], "O169": [1.06, 0.01, -2.98], "Si18": [1.1, -1.97, 2.16], "O192": [-1.68, 1.75, -2.67], "Ge17": [-2.91, -0.07, 2.02], "Si146": [-2.44, 0.32, -2.75], "Si4": [-1.42, 3.85, 0.07], "Si1": [-1.41, -3.93, -0.01], "Si27": [-1.63, -0.08, 4.06], "Si30": [-0.25, -1.98, 4.05], "O219": [2.71, 3.6, -1.02], "O216": [-2.13, 4.01, -1.41], "H125": [2.78, -3.84, -0.82], "O221": [-2.24, -4.02, -1.44], "Ge24": [2.49, -3.9, 2.26], "O196": [0.96, 4.19, -2.97], "Si6": [3.71, 3.75, 0.31], "Si135": [2.01, 4.76, -1.89], "Si3": [-0.02, 5.73, 0.22]}, "top, those over 0.1 Å from the start": {"H232": [0.0, 0.0, 0.0], "Si9": [-1.58, -0.08, 0.15], "Si8": [-0.23, 1.91, 0.29], "Ge17": [-2.98, -0.09, 2.13]}, "end, those over 0.1 Å from the start": {"H232": [-0.67, -0.96, 0.63], "Si9": [-1.63, 0.19, 0.15], "Si8": [-0.14, 1.95, 0.19], "Si7": [0.13, -2.26, 0.16], "O184": [-2.16, -0.37, -1.28], "Si18": [1.21, -2.04, 2.22], "Ge17": [-3.02, -0.03, 2.08], "Ge24": [2.55, -3.97, 2.31]}}, "other_routes_in_r²SCAN": ["Its top lies 0.01 eV over the given one's.", "Its top lies 0.08 eV over the given one's."], "run_times": ["r²SCAN relaxation in our DFT code (231 atoms): 51 s on 16 vCPUs (AMD EPYC).", "r²SCAN single point with a search for lower states in our DFT code, 4 runs (231 atoms): 155 to 417 s each on 16 vCPUs (AMD EPYC, Intel Xeon).", "sketches of the reaction's routes from a model of springs: 4 s on 2 vCPUs (AMD EPYC).", "searches for saddles and their ends with a learned potential, and not DFT (231 atoms): 17 s on one shared H100.", "r²SCAN single point in our DFT code, 4 runs (231 atoms): 74 to 166 s each on 16 vCPUs (AMD EPYC, Intel Xeon).", "r²SCAN relaxation of a reaction's end in our DFT code, 8 runs (231 atoms): 170 to 591 s each on 16 vCPUs (AMD EPYC, Intel Xeon).", "r²SCAN elastic band in our DFT code, 3 runs (231 atoms): 1,264 to 2,556 s each on 32 vCPUs (AMD EPYC, Intel Xeon).", "HSE06 relaxation in our DFT code (231 atoms): 279 s on 16 vCPUs (AMD EPYC).", "HSE06 single point with a search for lower states in our DFT code (231 atoms): 31 s on one H200.", "HSE06 relaxation of a reaction's end in our DFT code, 2 runs (231 atoms): 21 to 33 s each on one H100.", "HSE06 elastic band in our DFT code (231 atoms): 193 s on one H100.", "HSE06 single point with a search for lower states in our DFT code, 3 runs (231 atoms): 36 to 37 s each on one H100.", "HISS single point with a search for lower states in our DFT code, 3 runs (231 atoms): 47 to 49 s each on one H100.", "HISS single point with a search for lower states in our DFT code (231 atoms): 48 s on one H200.", "r²SCAN displacements of hydrogen in our DFT code, 3 runs (231 atoms): 305 to 1,018 s each on 16 vCPUs (AMD EPYC, Intel Xeon)."]}